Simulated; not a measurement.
{"formula": "RhZnGa", "space_group": "C2/m", "property": "plasma frequency and Fermi velocity", "method": {"name": "r²SCAN", "program": "The DFT code and BoltzTraP2 26.3.1", "known_error": "In our tests on 28 metals, its plasma frequencies missed the measured ones by 13% in the median and were mostly too high, most of all in the magnets Fe and FeSn, at 1.7 and 2.6 times the measured."}, "notes": ["BoltzTraP2 interpolated the bands from 757 irreducible k-points. The sums over the Fermi surface are at 300 K, without spin–orbit coupling. The plasma frequency is Drude's, unscreened. All electrons are taken to have one mean free path λ, which isn't calculated. Correlations that make electrons heavier are left out."], "values": {"plasma_frequency_eV": 5.27, "rms_fermi_velocity_1e5_m_per_s": 6.79, "resistivity_times_mean_free_path_1e-16_ohm_m2": 12.5, "lowest_plasma_frequency_eV": 4.43, "highest_plasma_frequency_eV": 5.75, "resistivity_times_mean_free_path_along_best_axis_1e-16_ohm_m2": 10.2, "resistivity_times_mean_free_path_along_worst_axis_1e-16_ohm_m2": 17.1}, "structure": {"cell": {"a": 9.053, "b": 2.926, "c": 6.757, "beta": 111.16}, "sites": [["Rh", "4i", 0.0208, 0, 0.28], ["Zn", "4i", 0.3501, 0, 0.9447], ["Ga", "4i", 0.3306, 0, 0.3916]], "relaxed_in": "r²SCAN", "starting_structure": "a calculated one from the Alexandria database"}, "ground_state": {"method": "r²SCAN", "program": "dft", "energy_above_hull_meV_per_atom": 91, "magnetic_order": "none"}, "notes_on_the_results": {"notes": ["The plasma frequency is 5.75 eV at 9° from c, 5.52 at 9° from the normal to the bc plane and 4.43 along b, with a root mean square of 5.27. On their own k-mesh, these sums have 0.32 states per eV and atom at the Fermi level.", "The resistivity times λ is 10.2 × 10⁻¹⁶ Ω m² along c, 12.1 normal to the bc plane and 17.1 along b, with a harmonic mean of 12.5."]}, "run_times": {"this_property": ["r²SCAN single point with band energies (6 atoms, 588 k-points, bands at 262 k-points): 18 s on 4 vCPUs (Intel Xeon).", "r²SCAN single point with band energies, 2 runs (6 atoms, 588 k-points): 7 s (bands at 320 k-points) and 8 s (bands at 757 k-points) on 16 vCPUs (Intel Xeon).", "BoltzTraP2, band interpolation and Boltzmann transport, 2 runs (6 atoms, 3 bands): 7 s (262 irreducible k-points) and 8 s (757 irreducible k-points) on 4 vCPUs (AMD EPYC).", "Together these used 6.2 vCPU-minutes."]}}